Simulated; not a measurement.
{"formula": "Ta2CS2", "space_group": "P-3m1", "property": "shifts of the vibrations at Γ with pressure", "method": {"name": "harmonic modes at Γ, from force constants by displacements in r²SCAN+rVV10, in cells with 2% less and more volume, with the shape and atoms relaxed", "program": "The DFT code, with our own scripts for the modes and their slopes", "known_error": "In our only test on a metal, Sb, the slope was nearly twice the measured one, while in 14 insulators without moments, half of 62 measured slopes, all under 10 cm⁻¹ per GPa, were met within 0.4."}, "notes": ["A Grüneisen parameter is −d ln ν/d ln V, and a slope is that times the frequency over the bulk modulus, both at zero pressure and 0 K.", "In our tests, two codes' Grüneisen parameters differed by up to 0.15 for lines above 170 cm⁻¹, and mostly by up to 0.4 for those from 90 to 150, and none under 90 was compared. For a line near 90 cm⁻¹ that pressure softens fast, they were −5.9 and −4.4.", "In our tests on 20 non-magnetic metals in r²SCAN, 1.5 times the k-points along each axis changed the highest line's Grüneisen parameter by 3% or less in 18, and by 10 and 14% in the other two.", "The k-points can move a metal's low modes far: in our tests a denser mesh raised one by half in one metal, and made a large imaginary one real in another.", "The values leave out spin–orbit coupling."], "caution": "Some of these results are doubtful; see the notes after them.", "structure": {"cell": {"a": 3.275, "c": 8.623}, "sites": [["Ta", "2d", "1/3", "2/3", 0.1369], ["C", "1a", 0, 0, 0], ["S", "2d", "1/3", "2/3", 0.6769]], "relaxed_in": "r²SCAN+rVV10", "starting_structure": "a calculated one from the Materials Project"}, "values": {"highest_mode_slope_cm-1_per_GPa": 4.9, "highest_mode_gruneisen_parameter": 0.46, "least_gruneisen_parameter_of_modes_from_50_cm-1": 0.26, "modes": [{"frequency_cm-1": 109, "symmetry": "Eg", "allowed_in": "Raman", "gruneisen_parameter": 0.7, "slope_cm-1_per_GPa": 1.3, "kinetic_energy_and_motion": "Ta 92%"}, {"frequency_cm-1": 184, "symmetry": "A1g", "allowed_in": "Raman", "gruneisen_parameter": 0.6, "slope_cm-1_per_GPa": 1.9, "kinetic_energy_and_motion": "Ta 84%, S 16%"}, {"frequency_cm-1": 233, "symmetry": "Eg", "allowed_in": "Raman", "gruneisen_parameter": 0.38, "slope_cm-1_per_GPa": 1.6, "kinetic_energy_and_motion": "S 92%"}, {"frequency_cm-1": 256, "symmetry": "Eu", "allowed_in": "infrared", "gruneisen_parameter": 0.26, "slope_cm-1_per_GPa": 1.1, "kinetic_energy_and_motion": "S 85%, Ta 15%"}, {"frequency_cm-1": 375, "symmetry": "A2u", "allowed_in": "infrared", "gruneisen_parameter": 0.27, "slope_cm-1_per_GPa": 1.8, "kinetic_energy_and_motion": "S 83%, Ta 16%"}, {"frequency_cm-1": 394, "symmetry": "A1g", "allowed_in": "Raman", "gruneisen_parameter": 0.5, "slope_cm-1_per_GPa": 3.4, "kinetic_energy_and_motion": "S 84%, Ta 16%"}, {"frequency_cm-1": 600, "symmetry": "A2u", "allowed_in": "infrared", "gruneisen_parameter": 0.28, "slope_cm-1_per_GPa": 3.0, "kinetic_energy_and_motion": "C 96%; stretches Ta–C"}, {"frequency_cm-1": 601, "symmetry": "Eu", "allowed_in": "infrared", "gruneisen_parameter": 0.46, "slope_cm-1_per_GPa": 4.9, "kinetic_energy_and_motion": "C 97%; stretches Ta–C"}], "bulk_modulus_GPa": 57, "percent_change_of_axes_for_1_percent_of_volume": {"a": 0.12, "c": 0.75}}, "ground_state": {"method": "r²SCAN+rVV10", "program": "dft", "energy_above_hull_meV_per_atom": 14, "magnetic_order": "none"}, "notes_on_the_results": {"notes": ["If it's really a metal, free electrons largely hide the infrared lines.", "A separate calculation of its harmonic spectrum, by frozen waves, found no imaginary mode at its own wavevectors.", "The remaining notes are on the crystal's structure and ground state.", "The crystal lies 14 meV per atom above another structure of this formula, one from our own calculations in space group P3m1."]}, "run_times": {"this_property": ["r²SCAN+rVV10 relaxation in a fixed cell, 7 runs (5 atoms, 1,125 k-points): from 6 s (3 steps) to 8 s (2 steps) on 16 vCPUs, summing to 53 s.", "r²SCAN+rVV10 finite-difference Γ-point phonons with their ground state, 3 runs (5 atoms, 1,125 k-points): 48 to 55 s each on 16 vCPUs (AMD EPYC), summing to 2.6 min.", "Together these used 56 vCPU-minutes."]}}